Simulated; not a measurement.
{"material": "amorphous Ge₀.₇Si₀.₃O₂ on 4H-SiC", "family": "amorphous insulators on GaN and silicon carbide", "design": {"channel": "4H-SiC", "host": "Ge", "guest": "Si", "share": 0.3, "nitrogen": 0}, "what": "one periodic stack of amorphous Ge₀.₇Si₀.₃O₂ and 4H-SiC(0001), with two interfaces", "formula": "C120Ge25H24O84Si131", "method": "Quenched from the melt with the learned potential PET-MAD, and partly relaxed in r²SCAN with the channel's inner planes held. The barriers use this stack's line-up, HSE06 edges for the channel, and dielectric-dependent PBE0 edges for the vibrating glass. The channel is two mirrored halves, whose backs are capped with hydrogen and face each other across a gap.", "check_against_measurements": {"summary": "Barriers for holes were compared with 18 photoemission values from three groups, mostly of simple oxides on GaN. A change of insulator within one group's values was 0.63 eV off, against 1.03 eV for predicting no change, but among the metal oxides alone it was hardly better than predicting no change. Barriers for electrons failed the same check (1.6 eV off, no better than no change), and oxynitrides, the interface's own dipole and the other properties are unchecked.", "properties": {"barrier for holes": {"bar": "missed, with an error in a change of 0.63 eV, where 0.5 was allowed and predicting no change gives 1.03", "least_change_taken_as_resolved": "0.65 eV"}}, "failed": {"barrier for electrons": "an error in a change of 1.63 eV, against a bar of 0.50 and 1.60 for predicting no change"}}, "known_limit": "Against 12 measured cases on GaN and SiC, ten of this method's conduction edges were within about 0.8 eV, as often high as low. MgO's was about 3 eV too low, and that of an oxide of Al and Ti 1.5 eV too high. So a change in the barrier for electrons between insulators was no better than predicting none.", "caveats": ["By our own rule, a cell is partly crystallised if its cations' strongest Bragg peak is over half a perfect crystal's. Glassy ones have 0.15 to 0.4 of it, and some lie between.", "The hybrid's gaps of these glasses can miss those of real films by about 2 eV either way. Silica's is 9.9 eV against a measured 8.9 (Afanas'ev and Stesmans, 2000), and MgO's barriers on GaN are 2.3 eV for holes and 0.1 for electrons, against a measured 1.2 and 2.8 (Supardan and colleagues, 2019)."], "quench_ps": 13.8, "partly_crystallised": false, "strongest_bragg_peak_of_the_cations": 0.206, "barriers_ev": {"electrons": 0.135, "holes": 4.176}, "r2scan_gap_at_one_k_point_ev": 1.23, "largest_force_left_ev_angstrom": 0.113, "structure_from_learned_potential": {"lattice_angstrom": [[9.228, 5.328, 0.0], [-9.228, 5.328, 0.0], [0.0, 0.0, 48.4]], "sites_fractional": [["Si", 0.9986, 0.5027, 0.5667], ["Si", 0.1708, 0.8434, 0.5675], ["Si", 0.0012, 0.0062, 0.5697], ["Si", 0.1692, 0.3343, 0.5672], ["Si", 0.3291, 0.6695, 0.5685], ["Si", 0.3328, 0.1708, 0.5646], ["Si", 0.5031, 0.509, 0.5669], ["Si", 0.6676, 0.8382, 0.5649], ["Si", 0.5005, 0.0055, 0.5649], ["Si", 0.6645, 0.3374, 0.5652], ["Si", 0.8327, 0.6727, 0.5669], ["Si", 0.8337, 0.1695, 0.5653], ["C", 0.1653, 0.6712, 0.5548], ["C", 0.3339, 0.0043, 0.5517], ["C", 0.167, 0.1704, 0.5531], ["C", 0.334, 0.5053, 0.5546], ["C", 0.4971, 0.8349, 0.554], ["C", 0.5, 0.3403, 0.5535], ["C", 0.6678, 0.671, 0.5522], ["C", 0.8336, 0.0039, 0.5532], ["C", 0.6672, 0.1713, 0.5524], ["C", 0.8333, 0.5047, 0.5535], ["C", 0.0013, 0.8371, 0.5548], ["C", 0.003, 0.3376, 0.5537], ["Si", 0.1663, 0.6675, 0.515], ["Si", 0.3328, 0.0003, 0.5137], ["Si", 0.166, 0.1669, 0.5145], ["Si", 0.3335, 0.5011, 0.5149], ["Si", 0.499, 0.833, 0.5145], ["Si", 0.4999, 0.3349, 0.5142], ["Si", 0.667, 0.6672, 0.5139], ["Si", 0.834, 0.0007, 0.5145], ["Si", 0.6667, 0.1673, 0.5138], ["Si", 0.8336, 0.5012, 0.5144], ["Si", 0.0003, 0.8343, 0.5152], ["Si", 0.0009, 0.3339, 0.5145], ["C", 0.1667, 0.5, 0.5013], ["C", 0.3333, 0.8333, 0.5013], ["C", 0.1667, 1.0, 0.5013], ["C", 0.3333, 0.3333, 0.5013], ["C", 0.5, 0.6667, 0.5013], ["C", 0.5, 0.1667, 0.5013], ["C", 0.6667, 0.5, 0.5013], ["C", 0.8333, 0.8333, 0.5013], ["C", 0.6667, 1.0, 0.5013], ["C", 0.8333, 0.3333, 0.5013], ["C", 0.0, 0.6667, 0.5013], ["C", 0.0, 0.1667, 0.5013], ["Si", 0.1667, 0.5, 0.4622], ["Si", 0.3333, 0.8333, 0.4622], ["Si", 0.1667, 1.0, 0.4622], ["Si", 0.3333, 0.3333, 0.4622], ["Si", 0.5, 0.6667, 0.4622], ["Si", 0.5, 0.1667, 0.4622], ["Si", 0.6667, 0.5, 0.4622], ["Si", 0.8333, 0.8333, 0.4622], ["Si", 0.6667, 1.0, 0.4622], ["Si", 0.8333, 0.3333, 0.4622], ["Si", 0.0, 0.6667, 0.4622], ["Si", 0.0, 0.1667, 0.4622], ["C", 0.1667, 0.6667, 0.4491], ["C", 0.3333, 0.0, 0.4491], ["C", 0.1667, 0.1667, 0.4491], ["C", 0.3333, 0.5, 0.4491], ["C", 0.5, 0.8333, 0.4491], ["C", 0.5, 0.3333, 0.4491], ["C", 0.6667, 0.6667, 0.4491], ["C", 0.8333, 0.0, 0.4491], ["C", 0.6667, 0.1667, 0.4491], ["C", 0.8333, 0.5, 0.4491], ["C", 0.0, 0.8333, 0.4491], ["C", 0.0, 0.3333, 0.4491], ["Si", 0.1667, 0.6667, 0.4101], ["Si", 0.3333, 0.0, 0.4101], ["Si", 0.1667, 0.1667, 0.4101], ["Si", 0.3333, 0.5, 0.4101], ["Si", 0.5, 0.8333, 0.4101], ["Si", 0.5, 0.3333, 0.4101], ["Si", 0.6667, 0.6667, 0.4101], ["Si", 0.8333, 0.0, 0.4101], ["Si", 0.6667, 0.1667, 0.4101], ["Si", 0.8333, 0.5, 0.4101], ["Si", 0.0, 0.8333, 0.4101], ["Si", 0.0, 0.3333, 0.4101], ["C", 1.0, 0.5, 0.3972], ["C", 0.1667, 0.8333, 0.3972], ["C", 0.0, 0.0, 0.3972], ["C", 0.1667, 0.3333, 0.3972], ["C", 0.3333, 0.6667, 0.3972], ["C", 0.3333, 0.1667, 0.3972], ["C", 0.5, 0.5, 0.3972], ["C", 0.6667, 0.8333, 0.3972], ["C", 0.5, 1.0, 0.3972], ["C", 0.6667, 0.3333, 0.3972], ["C", 0.8333, 0.6667, 0.3972], ["C", 0.8333, 0.1667, 0.3972], ["Si", 1.0, 0.5, 0.3581], ["Si", 0.1667, 0.8333, 0.3581], ["Si", 0.0, 0.0, 0.3581], ["Si", 0.1667, 0.3333, 0.3581], ["Si", 0.3333, 0.6667, 0.3581], ["Si", 0.3333, 0.1667, 0.3581], ["Si", 0.5, 0.5, 0.3581], ["Si", 0.6667, 0.8333, 0.3581], ["Si", 0.5, 1.0, 0.3581], ["Si", 0.6667, 0.3333, 0.3581], ["Si", 0.8333, 0.6667, 0.3581], ["Si", 0.8333, 0.1667, 0.3581], ["C", 0.1667, 0.6667, 0.3451], ["C", 0.3333, 0.0, 0.3451], ["C", 0.1667, 0.1667, 0.3451], ["C", 0.3333, 0.5, 0.3451], ["C", 0.5, 0.8333, 0.3451], ["C", 0.5, 0.3333, 0.3451], ["C", 0.6667, 0.6667, 0.3451], ["C", 0.8333, 0.0, 0.3451], ["C", 0.6667, 0.1667, 0.3451], ["C", 0.8333, 0.5, 0.3451], ["C", 0.0, 0.8333, 0.3451], ["C", 0.0, 0.3333, 0.3451], ["H", 0.1667, 0.6667, 0.323], ["H", 0.3333, 0.0, 0.323], ["H", 0.1667, 0.1667, 0.323], ["H", 0.3333, 0.5, 0.323], ["H", 0.5, 0.8333, 0.323], ["H", 0.5, 0.3333, 0.323], ["H", 0.6667, 0.6667, 0.323], ["H", 0.8333, 0.0, 0.323], ["H", 0.6667, 0.1667, 0.323], ["H", 0.8333, 0.5, 0.323], ["H", 0.0, 0.8333, 0.323], ["H", 0.0, 0.3333, 0.323], ["Si", 0.0009, 0.5017, 0.0025], ["Si", 0.1716, 0.8341, 0.0025], ["Si", 0.005, 0.9951, 0.9971], ["Si", 0.1661, 0.3386, 0.9986], ["Si", 0.3329, 0.6667, 0.0011], ["Si", 0.3436, 0.1715, 0.9979], ["Si", 0.4966, 0.4992, 0.9997], ["Si", 0.6709, 0.832, 0.9985], ["Si", 0.5026, 0.0008, 0.0016], ["Si", 0.6697, 0.337, 0.0024], ["Si", 0.8384, 0.6674, 0.9998], ["Si", 0.8311, 0.1666, 0.9993], ["C", 0.169, 0.6674, 0.015], ["C", 0.3371, 0.004, 0.0133], ["C", 0.1704, 0.1687, 0.0092], ["C", 0.3325, 0.4997, 0.0135], ["C", 0.5036, 0.8323, 0.0124], ["C", 0.5013, 0.3358, 0.0134], ["C", 0.6682, 0.6651, 0.0117], ["C", 0.838, 0.0002, 0.0109], ["C", 0.6684, 0.1677, 0.014], ["C", 0.8358, 0.5027, 0.0141], ["C", 0.0024, 0.8338, 0.0137], ["C", 0.9985, 0.3311, 0.0131], ["Si", 0.1672, 0.6668, 0.053], ["Si", 0.3341, 0.0015, 0.0522], ["Si", 0.1672, 0.167, 0.0506], ["Si", 0.3329, 0.4996, 0.0521], ["Si", 0.5009, 0.8329, 0.0518], ["Si", 0.4995, 0.3335, 0.0521], ["Si", 0.6669, 0.6664, 0.0515], ["Si", 0.8346, 1.0, 0.051], ["Si", 0.6672, 0.1668, 0.0525], ["Si", 0.8339, 0.501, 0.0526], ["Si", 0.9999, 0.8336, 0.0522], ["Si", 0.9996, 0.3324, 0.052], ["C", 0.1667, 0.5, 0.0649], ["C", 0.3333, 0.8333, 0.0649], ["C", 0.1667, 1.0, 0.0649], ["C", 0.3333, 0.3333, 0.0649], ["C", 0.5, 0.6667, 0.0649], ["C", 0.5, 0.1667, 0.0649], ["C", 0.6667, 0.5, 0.0649], ["C", 0.8333, 0.8333, 0.0649], ["C", 0.6667, 1.0, 0.0649], ["C", 0.8333, 0.3333, 0.0649], ["C", 0.0, 0.6667, 0.0649], ["C", 0.0, 0.1667, 0.0649], ["Si", 0.1667, 0.5, 0.104], ["Si", 0.3333, 0.8333, 0.104], ["Si", 0.1667, 1.0, 0.104], ["Si", 0.3333, 0.3333, 0.104], ["Si", 0.5, 0.6667, 0.104], ["Si", 0.5, 0.1667, 0.104], ["Si", 0.6667, 0.5, 0.104], ["Si", 0.8333, 0.8333, 0.104], ["Si", 0.6667, 1.0, 0.104], ["Si", 0.8333, 0.3333, 0.104], ["Si", 0.0, 0.6667, 0.104], ["Si", 0.0, 0.1667, 0.104], ["C", 0.1667, 0.6667, 0.1171], ["C", 0.3333, 0.0, 0.1171], ["C", 0.1667, 0.1667, 0.1171], ["C", 0.3333, 0.5, 0.1171], ["C", 0.5, 0.8333, 0.1171], ["C", 0.5, 0.3333, 0.1171], ["C", 0.6667, 0.6667, 0.1171], ["C", 0.8333, 0.0, 0.1171], ["C", 0.6667, 0.1667, 0.1171], ["C", 0.8333, 0.5, 0.1171], ["C", 0.0, 0.8333, 0.1171], ["C", 0.0, 0.3333, 0.1171], ["Si", 0.1667, 0.6667, 0.1561], ["Si", 0.3333, 0.0, 0.1561], ["Si", 0.1667, 0.1667, 0.1561], ["Si", 0.3333, 0.5, 0.1561], ["Si", 0.5, 0.8333, 0.1561], ["Si", 0.5, 0.3333, 0.1561], ["Si", 0.6667, 0.6667, 0.1561], ["Si", 0.8333, 0.0, 0.1561], ["Si", 0.6667, 0.1667, 0.1561], ["Si", 0.8333, 0.5, 0.1561], ["Si", 0.0, 0.8333, 0.1561], ["Si", 0.0, 0.3333, 0.1561], ["C", 1.0, 0.5, 0.169], ["C", 0.1667, 0.8333, 0.169], ["C", 0.0, 0.0, 0.169], ["C", 0.1667, 0.3333, 0.169], ["C", 0.3333, 0.6667, 0.169], ["C", 0.3333, 0.1667, 0.169], ["C", 0.5, 0.5, 0.169], ["C", 0.6667, 0.8333, 0.169], ["C", 0.5, 1.0, 0.169], ["C", 0.6667, 0.3333, 0.169], ["C", 0.8333, 0.6667, 0.169], ["C", 0.8333, 0.1667, 0.169], ["Si", 1.0, 0.5, 0.2081], ["Si", 0.1667, 0.8333, 0.2081], ["Si", 0.0, 0.0, 0.2081], ["Si", 0.1667, 0.3333, 0.2081], ["Si", 0.3333, 0.6667, 0.2081], ["Si", 0.3333, 0.1667, 0.2081], ["Si", 0.5, 0.5, 0.2081], ["Si", 0.6667, 0.8333, 0.2081], ["Si", 0.5, 1.0, 0.2081], ["Si", 0.6667, 0.3333, 0.2081], ["Si", 0.8333, 0.6667, 0.2081], ["Si", 0.8333, 0.1667, 0.2081], ["C", 0.1667, 0.6667, 0.2211], ["C", 0.3333, 0.0, 0.2211], ["C", 0.1667, 0.1667, 0.2211], ["C", 0.3333, 0.5, 0.2211], ["C", 0.5, 0.8333, 0.2211], ["C", 0.5, 0.3333, 0.2211], ["C", 0.6667, 0.6667, 0.2211], ["C", 0.8333, 0.0, 0.2211], ["C", 0.6667, 0.1667, 0.2211], ["C", 0.8333, 0.5, 0.2211], ["C", 0.0, 0.8333, 0.2211], ["C", 0.0, 0.3333, 0.2211], ["H", 0.1667, 0.6667, 0.2432], ["H", 0.3333, 0.0, 0.2432], ["H", 0.1667, 0.1667, 0.2432], ["H", 0.3333, 0.5, 0.2432], ["H", 0.5, 0.8333, 0.2432], ["H", 0.5, 0.3333, 0.2432], ["H", 0.6667, 0.6667, 0.2432], ["H", 0.8333, 0.0, 0.2432], ["H", 0.6667, 0.1667, 0.2432], ["H", 0.8333, 0.5, 0.2432], ["H", 0.0, 0.8333, 0.2432], ["H", 0.0, 0.3333, 0.2432], ["O", 0.3912, 0.0643, 0.6431], ["Si", 0.6689, 0.684, 0.6123], ["O", 0.3697, 0.5557, 0.8065], ["O", 0.8944, 0.3115, 0.7916], ["O", 0.344, 0.5022, 0.8594], ["O", 0.9994, 0.8692, 0.7474], ["O", 0.3213, 0.2142, 0.8643], ["O", 0.4889, 0.0127, 0.5986], ["O", 0.2601, 0.4921, 0.6507], ["O", 0.5976, 0.1868, 0.9243], ["O", 0.8327, 0.1731, 0.6895], ["O", 0.5862, 0.8358, 0.8723], ["O", 0.3712, 0.0994, 0.7581], ["Ge", 0.5393, 0.2818, 0.9445], ["O", 0.4441, 0.7007, 0.7379], ["Si", 0.1465, 0.6833, 0.9052], ["O", 0.8289, 0.3123, 0.7354], ["O", 0.6623, 0.8208, 0.5986], ["Ge", 0.9951, 0.223, 0.7899], ["O", 0.6629, 0.7207, 0.6452], ["O", 0.1611, 0.372, 0.965], ["Si", 0.1573, 0.5182, 0.9547], ["O", 0.6474, 0.9938, 0.7328], ["O", 0.6701, 0.3391, 0.5994], ["Ge", 0.2876, 0.657, 0.6381], ["Ge", 0.3661, 0.1719, 0.726], ["Ge", 0.4934, 0.8456, 0.7165], ["O", 0.3732, 0.3065, 0.8013], ["O", 0.456, 0.7954, 0.6494], ["O", 0.4777, 0.4893, 0.9662], ["O", 0.4476, 0.4809, 0.761], ["Ge", 0.2661, 0.3347, 0.8766], ["Ge", 0.4388, 0.1948, 0.7894], ["O", 0.1707, 0.7026, 0.6568], ["Ge", 0.1816, 0.3166, 0.636], ["O", 0.6279, 0.8615, 0.6896], ["O", 0.6281, 0.2856, 0.7876], ["Si", 0.8444, 0.1718, 0.6558], ["O", 0.1817, 0.1218, 0.7229], ["Ge", 0.3971, 0.2039, 0.663], ["O", 0.3744, 0.1869, 0.964], ["Si", 0.7598, 0.892, 0.8733], ["O", 0.8129, 0.1639, 0.9653], ["Ge", 0.9912, 0.5161, 0.8473], ["O", 0.8174, 0.8091, 0.8531], ["O", 0.081, 0.5998, 0.7134], ["O", 0.3087, 0.651, 0.9676], ["Ge", 0.6599, 0.8223, 0.9289], ["O", 0.168, 0.3359, 0.7764], ["Si", 0.3023, 0.5798, 0.8346], ["O", 0.7956, 0.8537, 0.9048], ["Ge", 0.652, 0.0909, 0.9454], ["O", 0.5254, 0.535, 0.601], ["O", 0.1424, 0.551, 0.9232], ["Ge", 0.8197, 0.3332, 0.6124], ["O", 0.8588, 0.6753, 0.9658], ["O", 0.0637, 0.7653, 0.9192], ["O", 0.1296, 0.5101, 0.8289], ["O", 0.0063, 0.1873, 0.8247], ["Ge", 0.8915, 0.8849, 0.7729], ["O", 0.9095, 0.9669, 0.7076], ["O", 0.3648, 0.063, 0.8149], ["O", 0.0044, 0.0175, 0.6017], ["Si", 0.3527, 0.0255, 0.611], ["Ge", 0.1682, 0.7519, 0.6914], ["O", 0.5243, 0.3423, 0.7272], ["Ge", 0.6184, 0.4595, 0.6996], ["O", 0.8844, 0.3279, 0.8535], ["O", 0.6818, 0.8296, 0.9648], ["O", 0.8269, 0.1831, 0.5989], ["O", 0.9803, 0.4886, 0.601], ["O", 0.9183, 0.6166, 0.8323], ["Ge", 0.79, 0.351, 0.7695], ["O", 0.2955, 0.3692, 0.9125], ["O", 0.5053, 0.6609, 0.9203], ["Si", 0.9499, 0.2165, 0.854], ["O", 0.0821, 0.2719, 0.8758], ["Ge", 0.9592, 0.8, 0.8362], ["O", 0.3445, 0.1626, 0.5982], ["O", 0.6786, 0.3485, 0.9691], ["O", 0.5055, 0.0034, 0.9682], ["O", 0.0902, 0.8625, 0.6967], ["Si", 0.0497, 0.9557, 0.7182], ["Ge", 0.7824, 0.0208, 0.7085], ["O", 0.8076, 0.6728, 0.601], ["O", 0.7079, 0.7574, 0.7671], ["O", 0.3095, 0.6652, 0.6023], ["Ge", 0.4329, 0.8573, 0.8702], ["O", 0.1881, 0.3426, 0.6007], ["Ge", 0.3073, 0.0561, 0.8491], ["O", 0.8007, 0.509, 0.6973], ["O", 0.1269, 0.9109, 0.8529], ["O", 0.6237, 0.6176, 0.7121], ["O", 0.0133, 0.9678, 0.9631], ["O", 0.8613, 0.5362, 0.7586], ["Si", 0.6216, 0.8432, 0.6544], ["O", 0.9088, 0.0596, 0.7709], ["O", 0.0147, 0.5093, 0.969], ["O", 0.2506, 0.2225, 0.6537], ["Ge", 0.9014, 0.4972, 0.7245], ["O", 0.4353, 0.0223, 0.866], ["O", 0.5418, 0.3848, 0.6674], ["Si", 0.3362, 0.421, 0.7865], ["O", 0.6384, 0.9687, 0.921], ["O", 0.3475, 0.8538, 0.7046], ["Ge", 0.5682, 0.6402, 0.745], ["O", 0.175, 0.8322, 0.969], ["O", 0.7969, 0.2906, 0.6472], ["Ge", 0.0235, 0.8119, 0.9511], ["O", 0.8302, 0.0616, 0.8662], ["O", 0.3563, 0.7477, 0.8412], ["O", 0.0538, 0.6086, 0.8781], ["O", 0.5655, 0.4163, 0.9212], ["O", 0.3912, 0.1149, 0.694], ["O", 0.3171, 0.7898, 0.899], ["O", 0.7353, 0.0065, 0.646], ["Ge", 0.4546, 0.4871, 0.9298], ["O", 0.0063, 0.2247, 0.6476], ["O", 0.2065, 0.8751, 0.6012], ["O", 0.9655, 0.8687, 0.8034]]}, "structure_after_r2scan": {"lattice_angstrom": [[9.228, 5.328, 0.0], [-9.228, 5.328, 0.0], [0.0, 0.0, 48.4]], "sites_fractional": [["Si", 0.9975, 0.4996, 0.5666], ["Si", 0.1688, 0.8394, 0.5668], ["Si", 0.0012, 0.0049, 0.5696], ["Si", 0.1677, 0.3311, 0.5664], ["Si", 0.3275, 0.6659, 0.568], ["Si", 0.3322, 0.168, 0.5646], ["Si", 0.5014, 0.505, 0.5662], ["Si", 0.6661, 0.8351, 0.5649], ["Si", 0.4996, 0.0024, 0.5646], ["Si", 0.664, 0.3348, 0.5652], ["Si", 0.832, 0.6701, 0.5665], ["Si", 0.8323, 0.1665, 0.5651], ["C", 0.1639, 0.6681, 0.5547], ["C", 0.3331, 0.0017, 0.5517], ["C", 0.1667, 0.1677, 0.5529], ["C", 0.3328, 0.5025, 0.5543], ["C", 0.4962, 0.8323, 0.554], ["C", 0.4992, 0.3372, 0.5535], ["C", 0.6667, 0.6686, 0.5521], ["C", 0.8327, 0.0012, 0.5534], ["C", 0.6661, 0.1687, 0.5524], ["C", 0.8326, 0.5025, 0.5536], ["C", 0.0002, 0.8353, 0.5548], ["C", 0.0017, 0.3349, 0.5536], ["Si", 0.1658, 0.6667, 0.5148], ["Si", 0.3327, 0.9999, 0.5136], ["Si", 0.1661, 0.1664, 0.5144], ["Si", 0.3334, 0.5007, 0.5147], ["Si", 0.4989, 0.8325, 0.5144], ["Si", 0.4999, 0.3342, 0.5142], ["Si", 0.6669, 0.6668, 0.5138], ["Si", 0.8337, 0.0001, 0.5145], ["Si", 0.6664, 0.1668, 0.5138], ["Si", 0.8335, 0.5008, 0.5144], ["Si", 0.0001, 0.8338, 0.5151], ["Si", 0.0006, 0.3335, 0.5144], ["C", 0.1667, 0.5, 0.5013], ["C", 0.3333, 0.8333, 0.5013], ["C", 0.1667, 1.0, 0.5013], ["C", 0.3333, 0.3333, 0.5013], ["C", 0.5, 0.6667, 0.5013], ["C", 0.5, 0.1667, 0.5013], ["C", 0.6667, 0.5, 0.5013], ["C", 0.8333, 0.8333, 0.5013], ["C", 0.6667, 1.0, 0.5013], ["C", 0.8333, 0.3333, 0.5013], ["C", 0.0, 0.6667, 0.5013], ["C", 0.0, 0.1667, 0.5013], ["Si", 0.1667, 0.5, 0.4622], ["Si", 0.3333, 0.8333, 0.4622], ["Si", 0.1667, 1.0, 0.4622], ["Si", 0.3333, 0.3333, 0.4622], ["Si", 0.5, 0.6667, 0.4622], ["Si", 0.5, 0.1667, 0.4622], ["Si", 0.6667, 0.5, 0.4622], ["Si", 0.8333, 0.8333, 0.4622], ["Si", 0.6667, 1.0, 0.4622], ["Si", 0.8333, 0.3333, 0.4622], ["Si", 0.0, 0.6667, 0.4622], ["Si", 0.0, 0.1667, 0.4622], ["C", 0.1667, 0.6667, 0.4491], ["C", 0.3333, 0.0, 0.4491], ["C", 0.1667, 0.1667, 0.4491], ["C", 0.3333, 0.5, 0.4491], ["C", 0.5, 0.8333, 0.4491], ["C", 0.5, 0.3333, 0.4491], ["C", 0.6667, 0.6667, 0.4491], ["C", 0.8333, 0.0, 0.4491], ["C", 0.6667, 0.1667, 0.4491], ["C", 0.8333, 0.5, 0.4491], ["C", 0.0, 0.8333, 0.4491], ["C", 0.0, 0.3333, 0.4491], ["Si", 0.1667, 0.6667, 0.4101], ["Si", 0.3333, 0.0, 0.4101], ["Si", 0.1667, 0.1667, 0.4101], ["Si", 0.3333, 0.5, 0.4101], ["Si", 0.5, 0.8333, 0.4101], ["Si", 0.5, 0.3333, 0.4101], ["Si", 0.6667, 0.6667, 0.4101], ["Si", 0.8333, 0.0, 0.4101], ["Si", 0.6667, 0.1667, 0.4101], ["Si", 0.8333, 0.5, 0.4101], ["Si", 0.0, 0.8333, 0.4101], ["Si", 0.0, 0.3333, 0.4101], ["C", 1.0, 0.5, 0.3972], ["C", 0.1667, 0.8333, 0.3972], ["C", 0.0, 0.0, 0.3972], ["C", 0.1667, 0.3333, 0.3972], ["C", 0.3333, 0.6667, 0.3972], ["C", 0.3333, 0.1667, 0.3972], ["C", 0.5, 0.5, 0.3972], ["C", 0.6667, 0.8333, 0.3972], ["C", 0.5, 1.0, 0.3972], ["C", 0.6667, 0.3333, 0.3972], ["C", 0.8333, 0.6667, 0.3972], ["C", 0.8333, 0.1667, 0.3972], ["Si", 1.0, 0.5, 0.3581], ["Si", 0.1667, 0.8333, 0.3581], ["Si", 0.0, 0.0, 0.3581], ["Si", 0.1667, 0.3333, 0.3581], ["Si", 0.3333, 0.6667, 0.3581], ["Si", 0.3333, 0.1667, 0.3581], ["Si", 0.5, 0.5, 0.3581], ["Si", 0.6667, 0.8333, 0.3581], ["Si", 0.5, 1.0, 0.3581], ["Si", 0.6667, 0.3333, 0.3581], ["Si", 0.8333, 0.6667, 0.3581], ["Si", 0.8333, 0.1667, 0.3581], ["C", 0.1667, 0.6667, 0.3451], ["C", 0.3333, 0.0, 0.3451], ["C", 0.1667, 0.1667, 0.3451], ["C", 0.3333, 0.5, 0.3451], ["C", 0.5, 0.8333, 0.3451], ["C", 0.5, 0.3333, 0.3451], ["C", 0.6667, 0.6667, 0.3451], ["C", 0.8333, 0.0, 0.3451], ["C", 0.6667, 0.1667, 0.3451], ["C", 0.8333, 0.5, 0.3451], ["C", 0.0, 0.8333, 0.3451], ["C", 0.0, 0.3333, 0.3451], ["H", 0.1667, 0.6667, 0.323], ["H", 0.3333, 0.0, 0.323], ["H", 0.1667, 0.1667, 0.323], ["H", 0.3333, 0.5, 0.323], ["H", 0.5, 0.8333, 0.323], ["H", 0.5, 0.3333, 0.323], ["H", 0.6667, 0.6667, 0.323], ["H", 0.8333, 0.0, 0.323], ["H", 0.6667, 0.1667, 0.323], ["H", 0.8333, 0.5, 0.323], ["H", 0.0, 0.8333, 0.323], ["H", 0.0, 0.3333, 0.323], ["Si", 0.999, 0.499, 0.0025], ["Si", 0.1699, 0.8314, 0.0023], ["Si", 0.003, 0.9921, 0.9969], ["Si", 0.1648, 0.3351, 0.9988], ["Si", 0.3306, 0.6638, 0.0011], ["Si", 0.3424, 0.1683, 0.9978], ["Si", 0.4945, 0.4954, 1.0], ["Si", 0.6676, 0.828, 0.9988], ["Si", 0.5006, 0.9976, 0.0013], ["Si", 0.6688, 0.3348, 0.0022], ["Si", 0.8358, 0.6642, 1.0], ["Si", 0.829, 0.1631, 0.999], ["C", 0.1673, 0.6653, 0.0149], ["C", 0.3356, 0.0009, 0.0131], ["C", 0.1691, 0.1659, 0.0089], ["C", 0.3312, 0.4974, 0.0135], ["C", 0.5014, 0.8298, 0.0124], ["C", 0.5002, 0.3331, 0.0134], ["C", 0.666, 0.6622, 0.0118], ["C", 0.8359, 0.9972, 0.0106], ["C", 0.6667, 0.1653, 0.0137], ["C", 0.8343, 0.5001, 0.0141], ["C", 0.0009, 0.8314, 0.0135], ["C", 0.9967, 0.3282, 0.0129], ["Si", 0.1668, 0.6664, 0.0529], ["Si", 0.3339, 0.0009, 0.0521], ["Si", 0.167, 0.1664, 0.0506], ["Si", 0.3326, 0.4992, 0.0521], ["Si", 0.5003, 0.8322, 0.0519], ["Si", 0.4993, 0.3329, 0.0521], ["Si", 0.6664, 0.6657, 0.0515], ["Si", 0.8343, 0.9994, 0.051], ["Si", 0.6669, 0.1664, 0.0523], ["Si", 0.8336, 0.5005, 0.0526], ["Si", 0.9996, 0.8331, 0.0521], ["Si", 0.9991, 0.3316, 0.0519], ["C", 0.1667, 0.5, 0.0649], ["C", 0.3333, 0.8333, 0.0649], ["C", 0.1667, 1.0, 0.0649], ["C", 0.3333, 0.3333, 0.0649], ["C", 0.5, 0.6667, 0.0649], ["C", 0.5, 0.1667, 0.0649], ["C", 0.6667, 0.5, 0.0649], ["C", 0.8333, 0.8333, 0.0649], ["C", 0.6667, 1.0, 0.0649], ["C", 0.8333, 0.3333, 0.0649], ["C", 0.0, 0.6667, 0.0649], ["C", 0.0, 0.1667, 0.0649], ["Si", 0.1667, 0.5, 0.104], ["Si", 0.3333, 0.8333, 0.104], ["Si", 0.1667, 1.0, 0.104], ["Si", 0.3333, 0.3333, 0.104], ["Si", 0.5, 0.6667, 0.104], ["Si", 0.5, 0.1667, 0.104], ["Si", 0.6667, 0.5, 0.104], ["Si", 0.8333, 0.8333, 0.104], ["Si", 0.6667, 1.0, 0.104], ["Si", 0.8333, 0.3333, 0.104], ["Si", 0.0, 0.6667, 0.104], ["Si", 0.0, 0.1667, 0.104], ["C", 0.1667, 0.6667, 0.1171], ["C", 0.3333, 0.0, 0.1171], ["C", 0.1667, 0.1667, 0.1171], ["C", 0.3333, 0.5, 0.1171], ["C", 0.5, 0.8333, 0.1171], ["C", 0.5, 0.3333, 0.1171], ["C", 0.6667, 0.6667, 0.1171], ["C", 0.8333, 0.0, 0.1171], ["C", 0.6667, 0.1667, 0.1171], ["C", 0.8333, 0.5, 0.1171], ["C", 0.0, 0.8333, 0.1171], ["C", 0.0, 0.3333, 0.1171], ["Si", 0.1667, 0.6667, 0.1561], ["Si", 0.3333, 0.0, 0.1561], ["Si", 0.1667, 0.1667, 0.1561], ["Si", 0.3333, 0.5, 0.1561], ["Si", 0.5, 0.8333, 0.1561], ["Si", 0.5, 0.3333, 0.1561], ["Si", 0.6667, 0.6667, 0.1561], ["Si", 0.8333, 0.0, 0.1561], ["Si", 0.6667, 0.1667, 0.1561], ["Si", 0.8333, 0.5, 0.1561], ["Si", 0.0, 0.8333, 0.1561], ["Si", 0.0, 0.3333, 0.1561], ["C", 1.0, 0.5, 0.169], ["C", 0.1667, 0.8333, 0.169], ["C", 0.0, 0.0, 0.169], ["C", 0.1667, 0.3333, 0.169], ["C", 0.3333, 0.6667, 0.169], ["C", 0.3333, 0.1667, 0.169], ["C", 0.5, 0.5, 0.169], ["C", 0.6667, 0.8333, 0.169], ["C", 0.5, 1.0, 0.169], ["C", 0.6667, 0.3333, 0.169], ["C", 0.8333, 0.6667, 0.169], ["C", 0.8333, 0.1667, 0.169], ["Si", 1.0, 0.5, 0.2081], ["Si", 0.1667, 0.8333, 0.2081], ["Si", 0.0, 0.0, 0.2081], ["Si", 0.1667, 0.3333, 0.2081], ["Si", 0.3333, 0.6667, 0.2081], ["Si", 0.3333, 0.1667, 0.2081], ["Si", 0.5, 0.5, 0.2081], ["Si", 0.6667, 0.8333, 0.2081], ["Si", 0.5, 1.0, 0.2081], ["Si", 0.6667, 0.3333, 0.2081], ["Si", 0.8333, 0.6667, 0.2081], ["Si", 0.8333, 0.1667, 0.2081], ["C", 0.1667, 0.6667, 0.2211], ["C", 0.3333, 0.0, 0.2211], ["C", 0.1667, 0.1667, 0.2211], ["C", 0.3333, 0.5, 0.2211], ["C", 0.5, 0.8333, 0.2211], ["C", 0.5, 0.3333, 0.2211], ["C", 0.6667, 0.6667, 0.2211], ["C", 0.8333, 0.0, 0.2211], ["C", 0.6667, 0.1667, 0.2211], ["C", 0.8333, 0.5, 0.2211], ["C", 0.0, 0.8333, 0.2211], ["C", 0.0, 0.3333, 0.2211], ["H", 0.1667, 0.6667, 0.2432], ["H", 0.3333, 0.0, 0.2432], ["H", 0.1667, 0.1667, 0.2432], ["H", 0.3333, 0.5, 0.2432], ["H", 0.5, 0.8333, 0.2432], ["H", 0.5, 0.3333, 0.2432], ["H", 0.6667, 0.6667, 0.2432], ["H", 0.8333, 0.0, 0.2432], ["H", 0.6667, 0.1667, 0.2432], ["H", 0.8333, 0.5, 0.2432], ["H", 0.0, 0.8333, 0.2432], ["H", 0.0, 0.3333, 0.2432], ["O", 0.3819, 0.0476, 0.6429], ["Si", 0.666, 0.6759, 0.6117], ["O", 0.3416, 0.5162, 0.8061], ["O", 0.8646, 0.264, 0.7921], ["O", 0.3259, 0.4642, 0.8589], ["O", 0.9728, 0.8303, 0.7473], ["O", 0.3014, 0.178, 0.8649], ["O", 0.4869, 0.0081, 0.5984], ["O", 0.237, 0.4673, 0.6494], ["O", 0.6007, 0.1798, 0.9242], ["O", 0.8274, 0.1535, 0.6892], ["O", 0.5684, 0.8023, 0.8715], ["O", 0.3599, 0.0627, 0.7578], ["Ge", 0.5401, 0.273, 0.9446], ["O", 0.4327, 0.6807, 0.7379], ["Si", 0.1309, 0.6629, 0.9057], ["O", 0.8125, 0.2831, 0.7357], ["O", 0.659, 0.8137, 0.5986], ["Ge", 0.9704, 0.1818, 0.7911], ["O", 0.6577, 0.7074, 0.6447], ["O", 0.1591, 0.3662, 0.965], ["Si", 0.1537, 0.5112, 0.9551], ["O", 0.635, 0.9735, 0.7317], ["O", 0.6705, 0.3358, 0.5995], ["Ge", 0.2738, 0.6354, 0.6372], ["Ge", 0.3493, 0.1387, 0.7264], ["Ge", 0.4817, 0.8235, 0.7161], ["O", 0.3522, 0.2718, 0.7993], ["O", 0.441, 0.7684, 0.6505], ["O", 0.4728, 0.4817, 0.9664], ["O", 0.4112, 0.4464, 0.759], ["Ge", 0.2501, 0.3015, 0.8776], ["Ge", 0.4201, 0.1601, 0.789], ["O", 0.1584, 0.6811, 0.6569], ["Ge", 0.1658, 0.2919, 0.6341], ["O", 0.6171, 0.8382, 0.6894], ["O", 0.6094, 0.2585, 0.7876], ["Si", 0.8339, 0.1543, 0.6552], ["O", 0.1642, 0.0878, 0.7253], ["Ge", 0.3812, 0.1817, 0.663], ["O", 0.3744, 0.1809, 0.9638], ["Si", 0.7414, 0.8576, 0.874], ["O", 0.8102, 0.1562, 0.9647], ["Ge", 0.9719, 0.4813, 0.8495], ["O", 0.801, 0.7759, 0.8538], ["O", 0.0663, 0.5714, 0.7133], ["O", 0.3043, 0.6461, 0.9675], ["Ge", 0.6414, 0.8009, 0.9297], ["O", 0.1396, 0.2953, 0.7764], ["Si", 0.2814, 0.5427, 0.835], ["O", 0.774, 0.8216, 0.9056], ["Ge", 0.6491, 0.0777, 0.945], ["O", 0.5227, 0.5282, 0.6005], ["O", 0.1362, 0.5346, 0.9232], ["Ge", 0.8189, 0.3285, 0.6125], ["O", 0.8539, 0.67, 0.9659], ["O", 0.0534, 0.7494, 0.9195], ["O", 0.1081, 0.4742, 0.8306], ["O", 0.9893, 0.1551, 0.8259], ["Ge", 0.8682, 0.8428, 0.7738], ["O", 0.8958, 0.9424, 0.708], ["O", 0.3415, 0.0293, 0.8145], ["O", 0.0084, 0.0208, 0.6015], ["Si", 0.3483, 0.0168, 0.6104], ["Ge", 0.1535, 0.7252, 0.6915], ["O", 0.5089, 0.3088, 0.7283], ["Ge", 0.6023, 0.4293, 0.701], ["O", 0.8672, 0.2933, 0.8554], ["O", 0.6737, 0.8212, 0.9649], ["O", 0.8256, 0.1793, 0.5988], ["O", 0.9799, 0.4837, 0.6013], ["O", 0.8982, 0.5791, 0.8334], ["Ge", 0.7715, 0.3172, 0.7699], ["O", 0.2836, 0.3441, 0.9129], ["O", 0.4855, 0.6403, 0.9207], ["Si", 0.933, 0.1824, 0.8555], ["O", 0.0657, 0.2357, 0.877], ["Ge", 0.9402, 0.7623, 0.8372], ["O", 0.3429, 0.1566, 0.5983], ["O", 0.6795, 0.3491, 0.9688], ["O", 0.5028, 0.9964, 0.9678], ["O", 0.0734, 0.8331, 0.6975], ["Si", 0.0309, 0.9241, 0.719], ["Ge", 0.7704, 0.9984, 0.7076], ["O", 0.8067, 0.6689, 0.6007], ["O", 0.684, 0.7154, 0.7685], ["O", 0.308, 0.6609, 0.602], ["Ge", 0.4167, 0.8253, 0.8694], ["O", 0.187, 0.3399, 0.5999], ["Ge", 0.2899, 0.0226, 0.8492], ["O", 0.7856, 0.484, 0.6993], ["O", 0.1108, 0.875, 0.8525], ["O", 0.6026, 0.5856, 0.713], ["O", 0.0103, 0.9628, 0.9627], ["O", 0.8507, 0.5047, 0.7602], ["Si", 0.609, 0.8236, 0.6539], ["O", 0.8855, 0.0172, 0.7727], ["O", 0.0122, 0.5056, 0.969], ["O", 0.2398, 0.2069, 0.6534], ["Ge", 0.889, 0.47, 0.7256], ["O", 0.4246, 0.9922, 0.8638], ["O", 0.5291, 0.3593, 0.6687], ["Si", 0.3089, 0.3837, 0.7857], ["O", 0.6271, 0.9506, 0.9205], ["O", 0.3313, 0.8279, 0.7056], ["Ge", 0.5446, 0.6078, 0.7455], ["O", 0.1717, 0.8286, 0.9686], ["O", 0.7951, 0.2796, 0.6472], ["Ge", 0.0183, 0.8051, 0.9513], ["O", 0.8123, 0.0266, 0.8666], ["O", 0.3385, 0.7119, 0.8408], ["O", 0.0316, 0.5807, 0.8795], ["O", 0.5562, 0.4032, 0.921], ["O", 0.3683, 0.0868, 0.6936], ["O", 0.2992, 0.7684, 0.8976], ["O", 0.7168, 0.9896, 0.6463], ["Ge", 0.4407, 0.4674, 0.9306], ["O", 0.9924, 0.1966, 0.6466], ["O", 0.2026, 0.8678, 0.6007], ["O", 0.9445, 0.8238, 0.8037]]}, "definitions": "The barrier for holes is the channel's valence edge less the insulator's, and that for electrons is the insulator's conduction edge less the channel's. By our own rule, the glass's valence edge passes over one filled level for every 20 anions, which in oxides usually puts it 0.2 to 0.7 eV under the highest, and with nitrogen can put it further. Its conduction edge passes over up to as many empty levels that are spread over fewer than ten atoms.", "run_times": ["r²SCAN and HSE06 on the channel's crystal (8 atoms): 8 s on 16 vCPUs (Intel Xeon).", "melt, quench and vibrations of the glass with PET-MAD, 6 runs (111 atoms): 1,515 to 1,641 s each on 4 vCPUs (AMD EPYC).", "r²SCAN relaxation of the glass in the DFT code, 6 runs (111 atoms): 100 to 684 s each on 16 vCPUs (AMD EPYC).", "levels of the glass in the DFT code, once with HSE06 and twice with dielectric-dependent PBE0, 6 runs (111 atoms): 326 to 715 s each on 16 vCPUs (AMD EPYC, Intel Xeon).", "melt and quench of the insulator on the channel with PET-MAD, 10 runs (288 atoms): 1,111 to 2,542 s each on 16 vCPUs (AMD EPYC).", "r²SCAN relaxation of the stack in the DFT code, 10 runs (384 atoms): 179 to 761 s each on 16 vCPUs (AMD EPYC, Intel Xeon)."]}